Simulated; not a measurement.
{"material": "amorphous SiO₂/largely crystalline HfO₂ with an oxide layer of 75% Ta and 25% Pm", "family": "dipole layers between amorphous silica and largely crystalline hafnia", "design": {"dopant": "Pm", "codopant": "Ta", "share": 75}, "added_cations_1e14_per_cm2": {"Pm": 1.81, "Ta": 5.44}, "method": "Learned potentials made this structure. NEP89 quenched the two films, and PET-MAD relaxed them, and then, with every mass set to 25 u, melted the middle of the stack at 5000 K, held it at 3200 K for 4.5 ps, cooled it to 1400 K in 9 ps and then to 100 K, and relaxed it. r²SCAN in our DFT code at 500 eV (PAW, Γ point, dipole correction) then relaxed it for up to 12 steps, towards 0.12 eV/Å. Atoms tagged 0 stayed where the potentials put them, and those tagged 2 moved as one body. The undoped stacks' and crystalline oxides' values were calculated beforehand in our DFT code, with the same PAW files. A threshold shift is the vacuum step of a blank, which is the same stack with a layer of HfO₂, less this stack's. The learned potential is poor for open 4f shells, so it melted La in place of Pm, and only the DFT relaxation tells the two apart. There Pm is trivalent, with its 4f electrons held in the core, so their levels are left out of the gap.", "check_against_measurements": "This method missed its check: for six elements, differences between mean shifts were 0.32 V off, where 0.25 was allowed and predicting no change gives 0.44. That supports a large change's direction, and not its size. The other quantities are unchecked. No measured shift was compared for Pm.", "limits": "There is no silicon channel, gate metal or fixed charge, and the layer was put at the interface by hand. The potentials have no explicit long-range electrostatics. PET-MAD's energies favour large dipoles more than r²SCAN's do, so it probably exaggerates differences between layers. The slab's free faces can set its gap. The melt's height is fixed by an assumed volume for each oxide, which the added thickness mostly repeats.", "note": "This is one small glass. Its step scatters from glass to glass by 0.6 to 1.2 V, depending on the layer, so only the mean of many is a prediction. A state's shares are as our DFT code divides it among the atoms, and another division would give other shares.", "caution": "Some of these results are doubtful; see the notes after them.", "zero_of_the_shifts": "The blank only adds HfO₂ to HfO₂, which should shift nothing, yet its vacuum step lies 0.26 ± 0.05 V from that of the stack with no layer, for an unknown cause. So the zero of these shifts is unsure by about that much, and those from the blank were mostly more negative than the measured ones. This layer's mean shift is negative from the blank and positive from the stack with no layer, so the calculation doesn't show which way it moves a threshold.", "threshold_shift_of_all_cells_V": {"mean": -0.23, "standard_error": 0.068, "cells": 128, "mean_from_the_stack_with_no_layer": 0.035}, "r2SCAN": {"vacuum_step_hafnia_less_silica_eV": -0.396, "slab_gap_eV": 3.558, "highest_filled_state_shares": {"O": 0.95, "Si": 0.0, "Hf": 0.04, "Ta": 0.0, "Pm": 0.0}, "lowest_empty_state_shares": {"O": 0.36, "Si": 0.0, "Hf": 0.06, "Ta": 0.53, "Pm": 0.05}, "threshold_shift_V": -0.659, "largest_force_left_eV_per_angstrom": 0.109, "dopants": {"Pm": {"effective_coordination_number": 3.63, "oxygen_bond_angstrom": 2.249, "share_of_its_oxygens_on_Si": 0.38, "share_of_its_oxygens_on_Hf": 0.38}, "Ta": {"effective_coordination_number": 5.06, "oxygen_bond_angstrom": 1.935, "share_of_its_oxygens_on_Si": 0.2, "share_of_its_oxygens_on_Hf": 0.68}}, "Si_O_Si_bridges": 43, "oxygens_on_one_Si": 10, "O_O_bonds": 0}, "structure_from_the_learned_potentials": {"cell_angstrom": [10.5, 10.5, 30.0], "elements": "O Si O O O Si Si Si Si O O Si O O Si O O Si O O O Si O O O O O Si Si Si O O O O O Si O Si O Si O O O Si Si O O O Si Si O O Si O Si O O O O O O Si O O Si O O O O O O Si Hf O O Hf O Hf O Hf O O Hf O Hf O O O O O Hf Hf Hf O O Hf O O O Hf O Hf O Hf O O O O Hf Hf Hf Hf O Hf O O O Hf O O O O O Hf O Hf O O O O Hf O O O O Hf O O O O O Hf O O O O Ta O O Pm O O O O Ta Ta O O O O Ta O O Ta Pm O O O O Ta", "tags": "00010110100001111010110111100011010001011100000110011110100001100101011122221121112222111111222122112222111122111222211221212211111221112122221111111111111111111111111111", "positions_angstrom": [[9.705, 2.914, 5.507], [5.353, 4.503, 6.918], [2.316, 9.972, 6.032], [5.934, 3.67, 10.921], [0.91, 6.389, 7.848], [0.903, 6.751, 11.627], [6.243, 9.354, 10.936], [0.956, 6.766, 6.248], [4.542, 7.4, 12.301], [6.154, 0.969, 8.114], [7.594, 1.298, 5.945], [10.492, 2.656, 8.658], [0.578, 3.699, 7.562], [6.504, 8.54, 9.569], [4.639, 2.614, 11.188], [1.379, 7.241, 10.156], [1.99, 10.012, 10.48], [9.18, 1.547, 6.284], [5.027, 10.253, 10.474], [6.654, 5.392, 6.539], [2.11, 5.861, 12.281], [2.079, 9.33, 11.942], [1.204, 1.643, 9.035], [0.879, 8.234, 12.316], [2.794, 9.547, 17.039], [4.766, 1.581, 12.43], [10.162, 5.726, 11.545], [7.882, 5.614, 7.544], [3.874, 9.891, 6.568], [2.011, 6.292, 9.033], [1.875, 5.021, 14.821], [6.862, 6.067, 10.44], [5.508, 2.968, 6.401], [4.423, 6.074, 11.295], [10.183, 0.298, 5.934], [0.75, 9.684, 6.497], [4.953, 0.424, 5.866], [7.605, 7.394, 9.751], [9.308, 1.839, 7.882], [3.105, 5.081, 11.274], [9.986, 10.388, 10.41], [3.458, 3.593, 11.707], [0.666, 5.363, 5.425], [6.073, 1.426, 6.548], [3.725, 6.947, 6.731], [9.153, 5.271, 6.7], [5.13, 4.514, 8.539], [2.41, 4.932, 9.808], [9.879, 4.044, 11.552], [10.303, 4.247, 6.241], [4.221, 5.457, 6.273], [10.022, 3.435, 10.019], [0.852, 0.077, 9.493], [9.328, 9.538, 12.991], [6.339, 4.655, 9.671], [3.804, 10.355, 8.133], [0.345, 3.319, 12.602], [2.442, 7.147, 5.795], [4.506, 8.368, 6.494], [0.769, 9.697, 8.131], [0.193, 8.203, 6.032], [4.183, 9.052, 16.257], [7.513, 10.25, 11.332], [7.91, 7.113, 8.195], [4.909, 0.551, 9.082], [4.341, 8.807, 19.085], [7.689, 4.542, 8.765], [4.365, 1.96, 9.744], [3.37, 6.848, 8.327], [5.938, 8.225, 12.068], [8.747, 8.028, 10.742], [8.998, 9.56, 11.411], [0.897, 6.56, 24.136], [0.889, 2.557, 22.568], [0.897, 5.083, 22.752], [4.395, 1.306, 24.148], [9.725, 3.626, 21.04], [2.678, 10.154, 19.182], [2.647, 5.409, 24.568], [0.867, 2.505, 20.311], [5.034, 4.315, 14.113], [6.456, 1.264, 20.143], [6.144, 3.969, 23.042], [6.147, 0.157, 24.575], [0.893, 1.302, 24.148], [7.893, 10.336, 22.754], [7.979, 0.192, 17.991], [2.517, 3.792, 20.927], [4.343, 6.084, 18.883], [4.153, 9.705, 14.753], [5.93, 4.887, 19.095], [4.496, 2.147, 20.376], [7.896, 6.558, 24.139], [4.392, 7.806, 22.561], [0.895, 10.338, 22.747], [2.628, 4.874, 19.126], [2.644, 2.599, 24.523], [7.89, 2.559, 22.563], [8.091, 7.924, 15.314], [9.803, 9.043, 14.884], [6.148, 7.849, 24.516], [7.894, 1.307, 24.147], [4.396, 10.334, 22.76], [2.645, 3.967, 23.047], [2.404, 6.438, 20.442], [0.903, 0.589, 18.418], [9.474, 1.632, 19.584], [8.045, 4.12, 19.022], [6.145, 9.22, 23.044], [9.644, 9.223, 23.033], [6.119, 10.022, 18.88], [3.62, 5.677, 15.125], [1.321, 8.512, 18.778], [4.396, 6.553, 24.143], [2.639, 7.852, 24.514], [9.638, 2.603, 24.524], [7.891, 7.808, 22.554], [0.698, 7.639, 20.484], [2.6, 9.004, 20.934], [9.646, 5.414, 24.566], [4.394, 5.082, 22.753], [7.38, 4.015, 15.241], [9.646, 7.854, 24.504], [4.32, 7.445, 20.432], [4.392, 2.555, 22.563], [2.644, 9.22, 23.039], [6.295, 6.403, 20.431], [1.792, 6.131, 17.54], [4.421, 0.75, 18.844], [3.587, 7.482, 16.139], [7.978, 7.65, 20.477], [9.646, 0.159, 24.564], [6.145, 5.407, 24.567], [9.614, 8.946, 20.952], [4.705, 6.802, 13.761], [7.98, 2.652, 20.481], [2.64, 0.157, 24.567], [9.326, 5.568, 16.636], [7.895, 5.086, 22.751], [0.897, 7.808, 22.55], [6.142, 2.6, 24.518], [9.643, 3.971, 23.047], [6.128, 3.712, 20.862], [10.019, 8.109, 17.048], [6.425, 3.196, 17.428], [2.565, 1.254, 20.474], [9.66, 0.902, 17.718], [7.592, 8.2, 18.529], [2.266, 0.024, 12.998], [6.888, 5.246, 13.081], [8.367, 4.018, 12.12], [2.628, 1.98, 14.813], [5.251, 1.593, 15.134], [1.182, 3.56, 18.706], [8.204, 4.114, 17.109], [5.554, 3.307, 15.705], [5.575, 9.384, 16.936], [6.959, 5.817, 17.425], [3.405, 8.431, 11.947], [4.192, 4.354, 16.506], [8.313, 7.242, 17.036], [4.29, 3.594, 19.056], [6.289, 9.034, 20.778], [1.578, 7.858, 16.969], [0.709, 3.207, 14.792], [9.604, 6.586, 19.953], [9.968, 0.204, 15.887], [1.046, 8.162, 15.12], [9.458, 2.671, 16.881], [3.763, 0.873, 13.955]]}, "structure_after_r2SCAN": {"cell_angstrom": [10.5, 10.5, 30.0], "elements": "O Si O O O Si Si Si Si O O Si O O Si O O Si O O O Si O O O O O Si Si Si O O O O O Si O Si O Si O O O Si Si O O O Si Si O O Si O Si O O O O O O Si O O Si O O O O O O Si Hf O O Hf O Hf O Hf O O Hf O Hf O O O O O Hf Hf Hf O O Hf O O O Hf O Hf O Hf O O O O Hf Hf Hf Hf O Hf O O O Hf O O O O O Hf O Hf O O O O Hf O O O O Hf O O O O O Hf O O O O Ta O O Pm O O O O Ta Ta O O O O Ta O O Ta Pm O O O O Ta", "tags": "00010110100001111010110111100011010001011100000110011110100001100101011122221121112222111111222122112222111122111222211221212211111221112122221111111111111111111111111111", "positions_angstrom": [[9.705, 2.914, 5.507], [5.353, 4.503, 6.918], [2.316, 9.972, 6.032], [5.922, 3.695, 10.909], [0.91, 6.389, 7.848], [0.861, 6.71, 11.605], [6.238, 9.361, 10.922], [0.956, 6.766, 6.248], [4.575, 7.313, 12.221], [6.154, 0.969, 8.114], [7.594, 1.298, 5.945], [10.492, 2.656, 8.658], [0.578, 3.699, 7.562], [6.53, 8.579, 9.539], [4.644, 2.637, 11.147], [1.345, 7.234, 10.149], [1.939, 9.967, 10.497], [9.18, 1.547, 6.284], [5.007, 10.244, 10.465], [6.654, 5.392, 6.539], [2.06, 5.811, 12.21], [2.109, 9.264, 11.939], [1.204, 1.643, 9.035], [0.867, 8.179, 12.36], [3.347, 9.607, 16.734], [4.817, 1.587, 12.361], [10.087, 5.728, 11.55], [7.882, 5.614, 7.544], [3.874, 9.891, 6.568], [2.011, 6.292, 9.033], [2.236, 4.933, 14.611], [6.869, 6.094, 10.439], [5.508, 2.968, 6.401], [4.372, 6.05, 11.149], [10.183, 0.298, 5.934], [0.75, 9.684, 6.497], [4.953, 0.424, 5.866], [7.619, 7.423, 9.749], [9.308, 1.839, 7.882], [3.069, 5.053, 11.221], [9.932, 10.456, 10.314], [3.44, 3.574, 11.67], [0.666, 5.363, 5.425], [6.073, 1.426, 6.548], [3.725, 6.947, 6.731], [9.153, 5.271, 6.7], [5.13, 4.514, 8.539], [2.366, 4.9, 9.757], [9.859, 4.025, 11.53], [10.303, 4.247, 6.241], [4.221, 5.457, 6.273], [10.052, 3.455, 9.995], [0.843, 0.083, 9.486], [9.471, 9.664, 12.892], [6.34, 4.685, 9.673], [3.804, 10.355, 8.133], [0.341, 3.354, 12.591], [2.442, 7.147, 5.795], [4.506, 8.368, 6.494], [0.769, 9.697, 8.131], [0.193, 8.203, 6.032], [4.738, 9.076, 15.967], [7.49, 10.27, 11.343], [7.91, 7.113, 8.195], [4.909, 0.551, 9.082], [4.905, 8.7, 18.714], [7.689, 4.542, 8.765], [4.366, 1.969, 9.712], [3.37, 6.848, 8.327], [5.932, 8.199, 12.003], [8.762, 8.078, 10.722], [8.998, 9.634, 11.365], [1.48, 6.451, 23.819], [1.472, 2.449, 22.251], [1.48, 4.974, 22.436], [4.978, 1.197, 23.832], [10.308, 3.533, 20.71], [3.25, 10.103, 18.891], [3.229, 5.301, 24.252], [1.465, 2.44, 19.99], [5.227, 4.203, 14.105], [7.051, 1.145, 19.842], [6.727, 3.861, 22.725], [6.73, 0.049, 24.258], [1.476, 1.194, 23.831], [8.476, 10.228, 22.437], [8.56, 0.083, 17.724], [3.025, 3.748, 20.599], [4.963, 5.984, 18.586], [4.547, 9.618, 14.426], [6.531, 4.793, 18.88], [5.12, 2.01, 20.119], [8.478, 6.45, 23.822], [4.974, 7.698, 22.244], [1.478, 10.229, 22.43], [3.245, 4.742, 18.76], [3.226, 2.491, 24.206], [8.473, 2.451, 22.246], [8.66, 7.748, 15.042], [10.334, 8.918, 14.564], [6.73, 7.74, 24.199], [8.477, 1.199, 23.83], [4.979, 10.226, 22.443], [3.228, 3.859, 22.73], [2.954, 6.352, 20.021], [1.492, 0.525, 18.146], [10.067, 1.509, 19.293], [8.6, 3.939, 18.676], [6.728, 9.112, 22.727], [10.227, 9.115, 22.716], [6.688, 9.939, 18.555], [3.875, 5.582, 15.191], [1.881, 8.448, 18.476], [4.978, 6.445, 23.827], [3.222, 7.743, 24.197], [10.22, 2.495, 24.208], [8.474, 7.7, 22.237], [1.263, 7.531, 20.159], [3.2, 8.891, 20.611], [10.229, 5.306, 24.25], [4.977, 4.974, 22.436], [7.622, 3.873, 15.001], [10.228, 7.746, 24.187], [4.875, 7.374, 20.096], [4.974, 2.447, 22.246], [3.226, 9.112, 22.722], [6.895, 6.308, 20.169], [2.515, 6.069, 17.043], [5.001, 0.662, 18.565], [4.204, 7.511, 15.974], [8.543, 7.582, 20.15], [10.229, 0.051, 24.247], [6.728, 5.299, 24.25], [10.189, 8.842, 20.631], [4.84, 6.603, 13.612], [8.582, 2.531, 20.178], [3.223, 0.049, 24.25], [9.82, 5.329, 16.211], [8.477, 4.978, 22.434], [1.48, 7.7, 22.233], [6.725, 2.492, 24.201], [10.226, 3.863, 22.731], [6.753, 3.589, 20.591], [10.624, 7.91, 16.751], [6.848, 3.075, 17.223], [3.16, 1.18, 20.195], [10.232, 0.791, 17.439], [8.127, 8.081, 18.178], [2.315, -0.068, 13.012], [6.96, 5.143, 13.046], [8.33, 3.916, 11.975], [2.75, 1.894, 14.746], [5.361, 1.466, 15.079], [1.763, 3.475, 18.35], [8.619, 3.958, 16.758], [5.791, 3.15, 15.63], [6.143, 9.462, 16.579], [7.528, 5.682, 17.164], [3.393, 8.323, 11.916], [4.432, 4.141, 16.503], [8.939, 7.073, 16.758], [4.895, 3.5, 18.891], [6.85, 8.935, 20.445], [2.198, 7.874, 16.67], [0.966, 3.222, 14.687], [10.156, 6.53, 19.523], [10.527, 0.003, 15.654], [1.671, 8.149, 14.855], [9.92, 2.519, 16.536], [3.889, 0.808, 13.864]]}, "notes_on_the_results": {"known_limit": "Where our DFT code holds a lanthanide's 4f shell in the core, it uses pslibrary's PAW files with an added f projector. That projector was set by agreement with VASP, so a repeat in VASP isn't wholly independent. "}, "run_times": ["melt and quench of 2 cells with the learned potential PET-MAD, 64 runs (170 atoms): 2,063 to 6,745 s each on 4 vCPUs (AMD EPYC, Intel Xeon).", "r²SCAN relaxation in our DFT code, 128 runs (170 atoms): 132 to 729 s each on 16 vCPUs (AMD EPYC, Intel Xeon).", "HSE06 single point in our DFT code, 4 runs (170 atoms): 686 to 1,830 s each on 16 vCPUs (AMD EPYC, Intel Xeon)."]}